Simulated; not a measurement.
{"formula": "KTlBa2F8", "space_group": "P2/m", "property": "spin–orbit splittings at the band edges", "method": {"name": "r²SCAN with spin–orbit coupling", "program": "dft", "known_error": "In our tests on 11 semiconductors with no atom heavier than tellurium, r²SCAN's split-off energies were typically 5% under the measured ones (in Carrier and Wei, arXiv:cond-mat/0403409), while its gaps are usually too narrow, and its spin splittings have had only one test against measurement (Sakano et al., arXiv:1205.3005)."}, "notes": ["The bands, and so the gap, were made self-consistent with spin–orbit coupling, with no atom moved.", "The crystal has an inversion, which with time reversal keeps every level twofold, so no band's spins are split.", "Coordinates of k are in the reciprocal axes of the conventional cell.", "The remaining notes are on the crystal's structure and ground state.", "The gap of a halide in r²SCAN is typically 25 to 35% too narrow, by our tests."], "structure": {"cell": {"a": 4.333, "b": 8.449, "c": 5.938, "beta": 94.72}, "sites": [["K", "1a", 0, 0, 0], ["Tl", "1b", 0, 0.5, 0], ["Ba", "2l", 0.5, 0.2494, 0.5], ["F", "2m", 0.4791, 0, 0.7386], ["F", "2n", 0.4466, 0.5, 0.2135], ["F", "4o", 0.0337, 0.2981, 0.7653]], "relaxed_in": "r²SCAN", "starting_structure": "a calculated one from the Alexandria database"}, "values": {"r²SCAN_gap_without_the_coupling_eV": 3.35, "r²SCAN_gap_with_the_coupling_eV": 3.37, "valence_top_at": "zone-boundary point k = (0, 0.5, 0)", "conduction_bottom_at": "Γ", "valence_spin_splitting_meV": 0, "valence_spin_splitting_coefficient_α_eV_Å": 0, "conduction_spin_splitting_meV": 0, "conduction_spin_splitting_coefficient_α_eV_Å": 0}, "ground_state": {"method": "r²SCAN", "program": "dft", "energy_above_hull_meV_per_atom": 57, "magnetic_order": "none"}, "notes_on_the_results": {"notes": ["Without the coupling, neither edge is a threefold level that lies clear of the other bands, so no split-off energy is given."]}, "run_times": {"this_property": ["r²SCAN+SOC single point with band energies (12 atoms, 48 k-points, with a search for the band edges over many further k-points): 12 s on 16 vCPUs (Intel Xeon)."]}}